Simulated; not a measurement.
{"formula": "HfZr2Si2", "space_group": "P4/mbm", "property": "surface energy and work function", "of": {"face": "(1 1 0)", "terminations": ["half a plane of Si, with Zr at 0.50 Å beneath it as cut", "half a plane of Si, with Zr2Si2 at 1.23 Å beneath it as cut"]}, "method": {"name": "r²SCAN on a slab", "program": "dft", "known_error": "In our r²SCAN tests, work functions were 0.2 eV too low on average and up to 0.7 (37 faces of 16 crystals), and five elements' mean surface energies within 21% of measurement; compounds' are untested."}, "notes": ["The surface stress is rough: in our test on one face of a metal, it went from 0.8 to 1.9 N/m with the mesh and the thickness.", "The cut leaves half of one plane on each side, and a face that ends in a whole plane can have very different values.", "The cut breaks 18.9 Zr–Si (2.75 to 2.82 Å), 13.5 Zr–Zr (3.45 to 3.69 Å), 10.8 Hf–Zr (3.20 Å), 8.1 Hf–Si (2.80 Å) and 1.3 Si–Si (2.46 Å) bonds per nm², for the two new faces together.", "The slab's two sides differ, so its energy and stress are their means, and any pair of numbers is in the order of the terminations.", "The slab is bare and stoichiometric. A learned potential (PET-OMat) chose its cut and starting positions, from which r²SCAN relaxed it, with its middle held. A reconstruction may have been missed, and no other thickness was tried.", "The values leave out spin–orbit coupling."], "values": {"mean_surface_energy_J_per_m2": 2.26, "work_function_eV": [4.0, 4.53], "mean_tensile_surface_stress_averaged_over_directions_N_per_m": 1.9, "outer_atoms_move_out_from_slab_middle_A": [{"Si": -0.16}, {"Si": -0.14}]}, "structure": {"cell": {"a": 7.056, "c": 3.712}, "sites": [["Hf", "2a", 0, 0, 0], ["Zr", "4h", 0.1731, 0.6731, 0.5], ["Si", "4g", 0.3767, 0.8767, 0]], "relaxed_in": "r²SCAN", "starting_structure": "a calculated one from the Open Quantum Materials Database", "slab": {"atoms": 60, "thickness_A": 15.0, "surface_cell": {"a": 7.42, "b": 9.98, "gamma": 90.0}}}, "ground_state": {"method": "r²SCAN", "program": "dft", "energy_above_hull_meV_per_atom": 0, "magnetic_order": "none"}, "notes_on_the_results": {"notes": ["Another cut of this face gives 2.32 J/m², as the mean of its two sides.", "Another cut of this face gives 2.42 J/m²."]}, "run_times": {"this_property": ["The learned potential PET-OMat, first guess at the structure, which DFT may not use (10 atoms): 18 s on 4 vCPUs (AMD EPYC).", "The learned potential PET-OMat, screening and relaxations of candidate slabs, 4 runs (at most 112 atoms): from 42 s (1 face) to 1.9 min (11 faces) on 16 vCPUs (AMD EPYC), summing to 4.9 min.", "r²SCAN relaxation in a fixed cell, 6 runs (cell with vacuum): from 48 s (30 atoms, 40 k-points, 5 steps) to 94 s (60 atoms, 20 k-points, 5 steps) on 16 vCPUs (Intel Xeon), summing to 6.8 min.", "r²SCAN single point, 11 runs: from 22 s (10 atoms, 1,200 k-points) to 1.8 min (60 atoms, 48 k-points, cell with vacuum) on 16 vCPUs (Intel Xeon), summing to 11 min.", "Together these used 6.1 vCPU-hours.", "These runs were for 6 cuts of its faces together."]}}